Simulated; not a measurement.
{"formula": "CaPtH6", "space_group": "R-3m", "property": "refractive index and optical absorption", "method": {"name": "r²SCAN by independent particles, moved to HSE06's gap, without excitons, local fields, phonons or spin–orbit coupling", "program": "dft", "known_error": "In our tests on 54 crystals with direct gaps over 1.2 eV, it missed the refractive index measured below the gap by 3% on average, while Abbe numbers were about a quarter too high, and absorption near the edge was often only half the measured."}, "notes": ["The onsets share the error of HSE06's gap. In our tests on nine compounds of Pd, Pt or Ir without moments, none an oxide, fluoride or chloride, HSE06 missed the measured gap by 0.3 eV on average, either way.", "Coordinates of k are in the reciprocal axes of the conventional cell.", "The remaining notes are on the crystal's structure and ground state.", "The gap in r²SCAN is typically 20 to 30% too narrow, by our tests.", "With spin–orbit coupling a gap in r²SCAN is usually too narrow, so it needn't be nearer the real one than the gap without."], "caution": "Some of these results are doubtful; see the notes after them.", "values": {"refractive_index_at_long_wavelengths": 2.2, "electronic_permittivity": 4.82, "refractive_index_at_589_nm": 2.28, "refractive_index_at_589_nm_by_polarisation": {"across c": 2.27, "along c": 2.31}, "birefringence_at_long_wavelengths": 0.038, "birefringence_at_589_nm": 0.044, "abbe_number": 18, "onset_of_direct_absorption_at_1_per_μm_eV": 4.45, "onset_above_band_gap_eV": 1.26, "onset_of_direct_absorption_at_10_per_μm_eV": 4.47, "direct_absorption_at_589_nm_per_μm": 0, "efficiency_of_an_ideal_solar_cell_0.5_μm_thick_by_direct_absorption_percent": 0.0}, "structure": {"cell": {"a": 4.621, "c": 12.071}, "sites": [["Ca", "3a", 0, 0, 0], ["Pt", "3b", 0, 0, 0.5], ["H", "18h", 0.1652, 0.8348, 0.2424]], "relaxed_in": "r²SCAN", "starting_structure": "a calculated one, made by putting other elements into a structure from the Materials Project or the Crystallography Open Database and relaxing it with the learned potential PET-OMat"}, "ground_state": {"method": "r²SCAN", "program": "dft", "energy_above_hull_meV_per_atom": 18, "magnetic_order": "none"}, "notes_on_the_results": {"notes": ["Every transition is moved up by 0.64 eV, which makes the least direct gap 4.45 eV, as in HSE06. The band gap in HSE06 is 3.19 eV, and without phonons nothing is absorbed between the two.", "The transition across r²SCAN's least direct gap, at a point near k = (0, 0.2, 0.09), is allowed: its Kane energy 2|p|²/m is 2.29 eV, as a mean over polarisations (3.4 across c and 0.00 along c).", "Up to 11 eV, the mean ε₂, smoothed by 0.1 eV, has peaks of 6.8 at 5.3 eV, 5.5 at 6.7 eV and 5.2 at 8.7 eV.", "Sunlight (AM1.5G) offers 1.1 mA/cm² above the band gap of 3.19 eV, of which a film 500 nm thick on a mirror, with no reflection at its front, absorbs 0.0 by direct transitions. With only the radiative loss of a perfect absorber with that gap, a film's efficiency would be 0.0%. With so indirect a gap a real film also absorbs with a phonon's help, as silicon does, and could be far more efficient.", "Spin–orbit coupling, which is left out, narrows the least direct gap by 0.10 eV, and may move the onsets by as much.", "The remaining notes are on the crystal's structure and ground state.", "The crystal lies 18 meV per atom above another structure of this formula, one from our own calculations in space group F-43m."]}, "run_times": {"this_property": ["HSE06 single point with band energies (8 atoms, 5×5×5 k-mesh, bands at 3 k-points): 10 s on 16 vCPUs (Intel Xeon).", "r²SCAN single point with independent-particle optics (8 atoms, 6×6×6 k-mesh, 47 bands, k·p interpolation between the k-points): 16 s on 4 vCPUs (Intel Xeon).", "r²SCAN single point with independent-particle optics (8 atoms, 6×6×6 k-mesh, 1 k-point for the optics, 23 empty bands): 4 s on 4 vCPUs (Intel Xeon).", "Together these used 4.0 vCPU-minutes."]}}